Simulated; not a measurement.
{"formula": "YScIn2", "space_group": "Fm-3m", "property": "relaxed structure and formation energy", "method": {"name": "r²SCAN", "program": "dft", "known_error": "On alloys and other crystals with few anions or none in our tests, it missed measured formation enthalpies by 0.05 eV per atom and volumes by 1.5% on average. Its competing phases and elements may have used any of our builds. Put on one zero, their energies agreed within 0.13 meV per atom in nine of ten, but about one magnetic run in fifty ended in another state."}, "notes": ["A learned potential took the relaxation's first steps, and DFT finished it. No distortion of lower symmetry was looked for, except any that an order of spins or orbitals brings, so the crystal may be unstable against one.", "The hull is built from a list of measured and predicted phases of these elements, in the same method. Most of those were relaxed by a learned potential and then loosely by DFT, which in a few left the potential's cell as it was.", "In our tests the cohesive energies of 22 transition metals missed by 0.4 eV per atom on average, and a compound carries its elements' errors in proportion.", "The states at the Fermi level are averaged over about 0.1 eV.", "The formation energy is relative to hcp Y (ferromagnetic in r²SCAN, unlike the real metal; the moments lower that metal by about 40 meV per Y atom), hcp Sc (ferromagnetic in r²SCAN, unlike the real metal; the moments lower that metal by about 40 meV per Sc atom) and tetragonal In."], "caution": "Some of these results are doubtful; see the notes after them.", "structure": {"cell": {"a": 7.308}, "sites": [["Y", "4a", 0, 0, 0], ["Sc", "4b", 0.5, 0.5, 0.5], ["In", "8c", 0.25, 0.25, 0.25]], "relaxed_in": "r²SCAN", "before_relaxation": {"source": "a calculated one from the Alexandria database", "space_group": "Fm-3m", "cell": {"a": 7.338}, "sites": [["Y", "4a", 0, 0, 0], ["Sc", "4b", 0.5, 0.5, 0.5], ["In", "8c", 0.25, 0.25, 0.25]]}}, "values": {"formation_energy_eV_per_atom": -0.541, "energy_above_hull_meV_per_atom": 48, "cohesive_energy_eV_per_atom": 3.78, "band_gap_eV": 0.0, "states_at_fermi_level_per_eV_per_atom": 0.38, "unenhanced_sommerfeld_coefficient_mJ_per_K2_per_mol_of_atoms": 0.9, "density_g_per_cm3": 6.19, "volume_Å3_per_atom": 24.39, "magnetic_order": "antiferromagnetic", "kind_of_order_is_decided_in_this_method": false, "net_moment_μB_per_formula_unit": 0.0, "dimensions_of_bonding": 3, "is_polar": false, "nearest_neighbours_Å": {"Sc–In": 3.16, "Y–In": 3.16}, "neighbours": {"Y": "8 In at 3.16 Å and 6 Sc at 3.65 Å", "Sc": "8 In at 3.16 Å and 6 Y at 3.65 Å", "In": "4 Sc at 3.16 Å, 4 Y at 3.16 Å and 6 In at 3.65 Å"}, "lowest_mixture_of_other_formulas": [{"formula": "ScIn", "space_group": "P4/mmm", "share_of_atoms": 0.5, "formation_energy_eV_per_atom": -0.556, "structure_is_from": "the Materials Project"}, {"formula": "YIn", "space_group": "Cmcm", "share_of_atoms": 0.5, "formation_energy_eV_per_atom": -0.621, "structure_is_by_analogy": true}], "energy_above_that_mixture_meV_per_atom": 48}, "notes_on_the_results": {"notes": ["Another structure of this formula, one from Alexandria in space group Pmmm, lies 32 meV per atom below the crystal. That structure has a formation energy of −0.573 eV per atom and 24.3 Å³ per atom, and is listed with 4 atoms in its primitive cell. On its own mesh of k-points, that structure's gap is zero in r²SCAN.", "The YIn in the mixture lies 17 meV per atom below a measured form, which is in space group Pm-3m (COD 1539397).", "The relaxed crystal is itself among the listed phases, one built by analogy.", "The magnetic order is undecided, since the lowest states are too close to rank with confidence. Only some starts reach its moments, and DFT often gives such a metal moments that the real one lacks, so this one's may not be real."]}, "run_times": {"relaxation_and_ground_state": ["The learned potential PET-MAD, first guess at the structure, which DFT may not use (4 atoms): 15 s on 4 vCPUs (Intel Xeon).", "r²SCAN single point, 9 runs: from 4 s (4 atoms, 432 k-points, light settings) to 19 s (8 atoms, 256 k-points, spin-polarised, light settings) on 4 vCPUs (AMD EPYC), summing to 78 s.", "r²SCAN single point (8 atoms, 1,372 k-points, spin-polarised): 21 s on 16 vCPUs (AMD EPYC).", "r²SCAN relaxation, 2 runs (4 atoms, 4 steps): 8 s (7×7×7 k-mesh) and 14 s (13×13×13 k-mesh) on 4 vCPUs (AMD EPYC).", "r²SCAN relaxation (4 atoms, 14×14×14 k-mesh, 4 steps): 6 s on 16 vCPUs (Intel Xeon).", "r²SCAN single point with band energies (8 atoms, 1,372 k-points, bands at 138 k-points, spin-polarised): 23 s on 16 vCPUs (AMD EPYC).", "Together these used 21 vCPU-minutes."]}}